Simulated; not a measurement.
{"title": "HCl breaking the Ge–Ge back bond of (*Ge)(*Si)(*SiCl)GeCl, on Si₀.₅Ge₀.₅(100)-(2×1), with one Cl on each dimer atom, at site 5", "sort": "cleavage of a back bond", "process": "chemical etching, by neutral molecules or atoms in a vacuum, with no ions, light or solvent", "equation": "(*Ge)(*Si)(*SiCl)GeCl + HCl(g) → (*Si)(*SiCl)GeCl₂ + *GeH", "notation": "A star marks an atom that is bound to the rest of the solid, a dot a dangling bond, and (g) one molecule or atom in the gas.", "surface": "Si₀.₅Ge₀.₅(100)-(2×1), with one Cl on each dimer atom.", "molecules": ["HCl, hydrogen chloride"], "series": [{"series": "A molecule breaks one of a surface atom's bonds (the proton's relay: none; the surface: Si₀.₅Ge₀.₅(100)-(2×1), with one Cl on each dimer atom; the site: 5; the bond: to *Ge (a back bond); the atom's end groups: Cl; the atom's bonds to the solid: 3)", "what_changes": "the etchant", "here": "HCl"}, {"series": "A molecule breaks one of a surface atom's bonds (the etchant: HCl; the proton's relay: none; the surface: Si₀.₅Ge₀.₅(100)-(2×1), with one Cl on each dimer atom; the site: 5; the atom's end groups: Cl; the atom's bonds to the solid: 3; the kind of bond: one to the solid)", "what_changes": "the bond", "here": "to *Ge (a back bond)"}, {"series": "A molecule breaks one of a surface atom's bonds (the etchant: HCl; the proton's relay: none; the atom's end groups: Cl; the atom's bonds to the solid: 3; the kind of bond: one to the solid)", "what_changes": "the surface and its site, and where an atom has unlike bonds the one that breaks", "here": "Si₀.₅Ge₀.₅(100)-(2×1), with one Cl on each dimer atom; site 5; (*Ge)(*Si)(*SiCl)GeCl; bond to *Ge (a back bond)"}, {"series": "A molecule breaks one of a surface atom's bonds (the etchant: HCl; the proton's relay: none; the surface: Si₀.₅Ge₀.₅(100)-(2×1), with one Cl on each dimer atom; the site: 5; the atom's end groups at first: Cl; the kind of bond: one to the solid; the earlier steps' gas: HCl)", "what_changes": "the number of earlier steps on that atom, and where an atom has unlike bonds the one that breaks", "here": "0, (*Ge)(*Si)(*SiCl)GeCl, bond to *Ge (a back bond)"}, {"series": "A molecule breaks one of a surface atom's bonds (the etchant: HCl; the proton's relay: none; the surface: Si₀.₅Ge₀.₅(100)-(2×1), with one Cl on each dimer atom; the site: 5; the atom's end groups at first: Cl; the kind of bond: one to the solid; the earlier steps' gas: Cl₂)", "what_changes": "the number of earlier steps on that atom, and where an atom has unlike bonds the one that breaks", "here": "0, (*Ge)(*Si)(*SiCl)GeCl, bond to *Ge (a back bond)"}, {"series": "A molecule breaks one of a surface atom's bonds (the etchant: HX; the proton's relay: none; the surface: Si₀.₅Ge₀.₅(100)-(2×1), with one X on each dimer atom; the site: atom 54, (*Ge)(*Si)(*SiX)GeX; the bond: to *Ge (a back bond); the atom's end groups: X; the atom's bonds to the solid: 3)", "what_changes": "the halogen X", "here": "Cl"}], "method": {"slab": "The slab was cut from the bulk crystal, with 7 atomic layers and an H-capped back. The lowest 2 layers and their H are held. For this record DFT relaxed all but the 32 held atoms of the slab's 80 (Ge₂₈Si₂₈H₁₆Cl₈), in a periodic cell of 11.07 by 11.07 Å at 90° (1.22 nm²) that is 27.5 Å high. The cell's sides and the held atoms' places were set beforehand, with our DFT code, another plane-wave PAW code.", "dft": "Plane-wave PAW DFT in VASP 6.6.1, with a cutoff of 500 eV, a 2×2 mesh of k-points shifted from Γ by 0.5 and 0.5 of a step, Gaussian smearing of 0.01 eV and a dipole correction. Each gas is one molecule in a box, at the same cutoff. The PAW datasets are VASP's Cl_h, Ge_GW, Ge_d, H_GW and Si, whose projectors are applied in real space on slabs. Of an element's two, the one with the d shell as valence is for its atoms in the bonds that the search named, those that leave, those bound to N, O or F before the step, and a gas's. Structures were converged on r²SCAN+rVV10's own forces, to 0.03 eV/Å unless a doubt says otherwise, by our optimiser, in which a learned potential only chooses the next point. Each energy is then a single point from a fresh start, with its total moment held at a whole number. Where a closed shell on a slab had orbitals that polarise easily, or a narrow gap, a start with opposed moments was tried too, and a triplet if that won, if the gap was narrow or, in r²SCAN+rVV10, if one atom had filled and empty levels close together. A molecule with a small gap was tried at other total moments. Other methods began from r²SCAN+rVV10's moments, and on a slab kept an open shell's total. The lowest state is given, and that search can miss a lower one. The values in HSE06-D3(BJ), rev-vdW-DF2 and RPBE are such single points on r²SCAN+rVV10's structures, and not those methods' own minima or saddles. RPBE has no dispersion term, so can put a state that dispersion binds, as it does a large adsorbed molecule, far too high. Short launches in RPBE start each run, seed its spins, and print the charges of r²SCAN+rVV10's orbitals, which they then hold still. Their energies and forces, of which VASP can warn, aren't used. HSE06's exact exchange is on VASP's coarser grid (PRECFOCK = Fast), which by an estimate puts about 1% of such cases off by 0.02 to 0.05 eV, or over 10% of a small value.", "search": "Paths were searched with the potential PET-MAD (PET-MAD-S 1.6, learned from r²SCAN without spin), with D3(BJ) added. From 1 choice of reacting atoms it relaxed 95 poses with the bonds half made, tried to climb from 1 of them to saddles, and drove the bonds from 26 other starts, and found 3 paths, repeats included. 3 of the lowest paths were then tried in DFT. Each saddle has a negative curvature in DFT, and was followed down on both sides. A lower path, or another reaction altogether, may exist. Any barrier between the gas and the path's start wasn't searched for in DFT. Beside those counts, a second search from 21 new starts, with another learned potential, offered DFT two further paths. The lowest product was also sought by a second search, from new starts. ", "zero_point_terms": "They are harmonic, from the vibrations of 10 atoms at and around the reacting bonds, with all the others held. DFT's are from central differences of 0.03 Å, which soften the turning of an X–H, so that a free H₂'s or HF's reads up to about 200i cm⁻¹. "}, "known_errors": ["Where 17 saddles from the same search were set against experiments, mostly for small molecules on silicon and metals, r²SCAN+rVV10's energy from the gas was off by 0.38 eV on average (70% of their mean size), and too low in 16. Against seven measured activation energies of eliminations from silanes, halodisilanes and germanes in the gas, r²SCAN+rVV10 with zero-point terms was off by 0.18 eV on average (8%), and missed our mark on the changes between like reactions (0.28 eV off, or about 100% of their mean size). On those molecules ωB97M-V (7%) and CCSD(T) (5%) met our marks. The highest step of one atom's removal didn't predict the measured activation energies of eight whole etches of Si and SiO₂, and missed our mark. Three of those, all by halogens or their atoms, had a stage for which no path to a stable product was found, and the other five were off by 0.8 eV on average (about 80%). These checks, and any counts of repeated searches, are from calculations in our DFT code, another code. The quickest 26 of 28 steps that were searched afresh in both codes had the same sort of outcome, though in one a search found only a part of the path. Their r²SCAN+rVV10 barriers and other energies differed by a mean 0.018 eV (under 2%), and by at most 0.05 eV but for two reaction energies (0.13 and 0.28 eV), whose searches probably found different products. The other 2 weren't compared.", "In a random 44 steps with a whole barrier, a harder search from another seed moved that by a mean 0.04 eV (3%), and lowered no highest saddle by over 0.05 eV, but in two it found only a barrier 0.3 or 0.5 eV (5 or 48%) higher. Of eight with a partial or stray path, it lowered one by 1.05 eV (75% of those barriers' mean). Of 11 with no barrier, it gave a saddle in one. ", "Energies are electronic ones, extrapolated to no smearing, with no zero-point, thermal or entropy terms and no spin–orbit coupling. They hold for this slab and coverage, and the slab's size wasn't varied for this case."], "doubts": ["The alloy is one random arrangement, with each layer half Ge and every dimer Si–Ge, whereas Ge gathers at a real face."], "reacting_bonds": {"mechanism_searched": "The reacting Ge atom gains Cl, and the Ge atom from which it parts gains H.", "site_and_mechanism": "directly", "bonds_to_form": ["Ge54–Cl81", "Ge46–H82"], "bonds_to_break": ["Cl81–H82", "Ge54–Ge46"]}, "outcome": "Two saddles were found on the path. On the way other bonds change, and later change back (in intermediate 1, Si49–Cl81 and Ge54–H82 formed). ", "values": [{"quantity": "barrier", "definition": "The energy of saddle 1 less that of the adsorbed complex. It's the path's largest rise from a minimum to a later saddle. The path itself starts 0.25 eV above the latter, and no barrier between those two was calculated.", "eV": {"r²SCAN+rVV10": 1.57, "HSE06-D3(BJ)": 1.65, "rev-vdW-DF2": 1.4, "RPBE": 2.09}, "agreement": "The slab's 3 methods with dispersion span 0.25 eV, or 16% of r²SCAN+rVV10's value.", "zero_point_term_to_add_eV": {"r²SCAN+rVV10": -0.07}}, {"quantity": "saddle's energy from the gas", "definition": "The energy of saddle 1 less that of the reactants apart. It's negative where the saddle lies below the gas's level.", "eV": {"r²SCAN+rVV10": 1.4, "HSE06-D3(BJ)": 1.48, "rev-vdW-DF2": 1.25, "RPBE": 2.16}, "agreement": "The slab's 3 methods with dispersion agree on the sign, and span 0.23 eV, or 16% of r²SCAN+rVV10's value. RPBE, without dispersion, has the same sign as r²SCAN+rVV10.", "zero_point_term_to_add_eV": {"r²SCAN+rVV10": -0.04}}, {"quantity": "reverse barrier", "definition": "The energy of saddle 1 less that of the path's end. It's the largest such rise on the way back from the path's end.", "eV": {"r²SCAN+rVV10": 0.85, "HSE06-D3(BJ)": 0.84, "rev-vdW-DF2": 0.71, "RPBE": 0.82}, "agreement": "The slab's 3 methods with dispersion span 0.14 eV, or 16% of r²SCAN+rVV10's value.", "zero_point_term_to_add_eV": {"r²SCAN+rVV10": -0.09}}, {"quantity": "largest rise", "definition": "Each method's own largest rise from one state to a later one, between the reactants and the products, among the states that it calculated. In r²SCAN+rVV10 it's from the adsorbed complex to saddle 1.", "eV": {"r²SCAN+rVV10": 1.57, "HSE06-D3(BJ)": 1.65, "rev-vdW-DF2": 1.4, "RPBE": 2.16}, "agreement": "The slab's 3 methods with dispersion span 0.25 eV, or 16% of r²SCAN+rVV10's value.", "zero_point_term_to_add_eV": {"r²SCAN+rVV10": -0.07}}, {"quantity": "adsorption energy", "definition": "The energy of the adsorbed complex less that of the reactants apart. It's negative where the gas binds, before it reacts. Only places near the reacting sites were searched.", "eV": {"r²SCAN+rVV10": -0.17, "HSE06-D3(BJ)": -0.17, "rev-vdW-DF2": -0.15, "RPBE": 0.07}, "agreement": "The slab's 3 methods with dispersion agree on the sign, and span 0.02 eV, or 12% of r²SCAN+rVV10's value. RPBE, without dispersion, has the opposite sign to r²SCAN+rVV10.", "zero_point_term_to_add_eV": {"r²SCAN+rVV10": 0.03}}, {"quantity": "reaction energy", "definition": "The energy of the path's end less that of the reactants apart. It's negative where the step releases energy. The product is the minimum in which this path ends, and may not be the lowest.", "eV": {"r²SCAN+rVV10": 0.55, "HSE06-D3(BJ)": 0.64, "rev-vdW-DF2": 0.54, "RPBE": 1.34}, "agreement": "The slab's 3 methods with dispersion agree on the sign, and span 0.10 eV, or 18% of r²SCAN+rVV10's value. RPBE, without dispersion, has the same sign as r²SCAN+rVV10.", "zero_point_term_to_add_eV": {"r²SCAN+rVV10": 0.05}}], "rate_constants": {"about": "log₁₀ of rates in s⁻¹ over one saddle at one site, by harmonic transition-state theory. Each takes its method's energies, and r²SCAN+rVV10's quantum vibrations of the atoms that the zero-point terms cover, with those under 50 cm⁻¹ raised to that. The spread is that of the methods with dispersion. It isn't the whole error, since tunnelling, other paths, anharmonic motion and the other atoms' entropy are left out. None is given where a barrier is too low for the theory, or from a molecule that the method binds by under 3kT. They haven't been checked against measurements, and aren't rates of growth or etching.", "tables": [{"of": "From the gas over saddle 1. It's for a free site and an ideal gas at 1 Torr, and holds while adsorbed molecules mostly desorb again. None is given where they would mostly fill the site. ", "rates": [{"celsius": 25, "log10_per_second": {"r²SCAN+rVV10": -20.5, "HSE06-D3(BJ)": -21.7, "rev-vdW-DF2": -17.9, "RPBE": -33.2}, "spread_in_decades": 3.8}, {"celsius": 250, "log10_per_second": {"r²SCAN+rVV10": -10.6, "HSE06-D3(BJ)": -11.3, "rev-vdW-DF2": -9.1, "RPBE": -17.9}, "spread_in_decades": 2.2}, {"celsius": 600, "log10_per_second": {"r²SCAN+rVV10": -5.2, "HSE06-D3(BJ)": -5.6, "rev-vdW-DF2": -4.3, "RPBE": -9.6}, "spread_in_decades": 1.3}]}, {"of": "From the adsorbed complex over saddle 1. The molecule can desorb instead, so this doesn't rank gases by how readily they react. ", "rates": [{"celsius": 25, "log10_per_second": {"r²SCAN+rVV10": -14.1, "HSE06-D3(BJ)": -15.5, "rev-vdW-DF2": -11.2, "RPBE": null}, "spread_in_decades": 4.3}, {"celsius": 250, "log10_per_second": {"r²SCAN+rVV10": -3.4, "HSE06-D3(BJ)": -4.1, "rev-vdW-DF2": null, "RPBE": null}}]}, {"of": "Backwards from the path's end over saddle 1. ", "rates": [{"celsius": 25, "log10_per_second": {"r²SCAN+rVV10": -0.3, "HSE06-D3(BJ)": -0.1, "rev-vdW-DF2": 2.1, "RPBE": 0.3}, "spread_in_decades": 2.4}, {"celsius": 250, "log10_per_second": {"r²SCAN+rVV10": 5.4, "HSE06-D3(BJ)": 5.6, "rev-vdW-DF2": 6.8, "RPBE": 5.8}, "spread_in_decades": 1.4}, {"celsius": 600, "log10_per_second": {"r²SCAN+rVV10": 8.5, "HSE06-D3(BJ)": 8.6, "rev-vdW-DF2": 9.3, "RPBE": 8.7}, "spread_in_decades": 0.8}]}]}, "notes": ["A separate search over sites and conformers found no product of this equation alone that lies more than 0.05 eV below this path's."], "states": {"about": "All of these are r²SCAN+rVV10's, unless a key names another method. An atom's number is its place in the cell, and a bonded neighbour is any atom within about 1.3 times the sum of the covalent radii, which at a saddle can be a mere contact. Energies count from the surface before the step, with any arriving gas far away. An imaginary wavenumber is from DFT's curvature along a direction that the optimiser's model gave, so its size is roughly a lower limit. Stiff vibrations are the harmonic ones above 1300 cm⁻¹, of the atoms around the reacting bonds alone. A slab's gap and edges are those of the whole thin slab at its k-points, surface states and underside included, so they aren't the material's own. Those points omit Γ, so they can overstate even the slab's gap, and serve only to compare states. Where a molecule has no bound empty level, its LUMO is a state of its box. The dipole is the whole cell's, and is positive where its positive end is on top. Bader's charges are left out where their basins were doubtful, and on a slab with covalent bonds between like atoms, where their signs can mislead. Hirshfeld's are on another scale, and are usually several times smaller. ", "in_order": [{"state": "the surface before the step", "is": "a minimum", "lengths_Å": {"Ge54–Ge46": 2.44}, "bonded_neighbours_Å": {"Ge46": "Si53 2.38, Ge54 2.44, Ge38 2.44, Ge33 2.45", "Ge54": "Cl78 2.16, Si43 2.40, Si55 2.47, Ge46 2.44"}, "hirshfeld_charges_e": {"Ge46": -0.01, "Ge54": 0.1}, "gap_eV": {"r²SCAN+rVV10": 1.48, "HSE06-D3(BJ)": 1.89}, "band_edges_from_the_vacuum_eV": {"r²SCAN+rVV10": {"highest_filled": -6.3, "lowest_empty": -4.82}, "HSE06-D3(BJ)": {"highest_filled": -6.61, "lowest_empty": -4.72}}, "dipole_e_Å": -0.9}, {"state": "the arriving gas", "is": "a molecule of HCl", "lengths_Å": {"Cl81–H82": 1.28}, "stiff_vibrations_per_cm": [2979], "bonded_neighbours_Å": {"Cl81": "H82 1.28", "H82": "Cl81 1.28"}, "hirshfeld_charges_e": {"Cl81": -0.11, "H82": 0.11}, "homo_lumo_gap_eV": {"r²SCAN+rVV10": 7.79, "HSE06-D3(BJ)": 8.3}}, {"state": "the adsorbed complex", "is": "a minimum off the path, the lowest that was found with the gas whole, which may lie at another site", "energy_eV": -0.17, "lengths_Å": {"Cl81–H82": 1.28, "H82–Cl78": 2.53, "Cl81–Cl78": 3.71}, "stiff_vibrations_per_cm": [2894], "bonded_neighbours_Å": {"Cl78": "Ge54 2.18", "Cl81": "H82 1.28", "H82": "Cl81 1.28"}, "hirshfeld_charges_e": {"Cl78": -0.11, "Cl81": -0.12, "H82": 0.06}, "gap_eV": {"r²SCAN+rVV10": 1.48, "HSE06-D3(BJ)": 1.89}, "dipole_e_Å": -1.08}, {"state": "the path's start", "is": "a minimum", "energy_eV": 0.07, "lengths_Å": {"Ge54–Cl81": 3.86, "Ge46–H82": 3.43, "Cl81–H82": 1.3, "Ge54–Ge46": 2.46}}, {"state": "saddle 1", "is": "a saddle", "energy_eV": 1.4, "lengths_Å": {"Ge54–Cl81": 3.06, "Ge46–H82": 1.75, "Cl81–H82": 1.83, "Ge54–Ge46": 2.79}, "angles_deg": {"H82–Cl81–Ge54": 35, "Ge46–Ge54–Cl81": 72, "Cl81–H82–Ge46": 147, "Ge54–Ge46–H82": 42}, "imaginary_wavenumber_per_cm": 497, "bonded_neighbours_Å": {"Ge46": "H82 1.75, Si53 2.38, Ge38 2.45, Ge33 2.47, Ge54 2.79", "Ge54": "H82 1.88, Cl78 2.15, Si43 2.42, Si55 2.44, Ge46 2.79", "Cl81": "Si49 2.57", "H82": "Ge46 1.75, Ge54 1.88"}, "hirshfeld_charges_e": {"Ge46": 0.03, "Ge54": 0.17, "Cl81": -0.13, "H82": -0.03}, "gap_eV": {"r²SCAN+rVV10": 1.39, "HSE06-D3(BJ)": 1.81}, "dipole_e_Å": -0.94, "other_bonds_since_the_reactants": "Si49–Cl81 formed"}, {"state": "intermediate 1", "is": "a minimum", "energy_eV": 1.07, "lengths_Å": {"Ge54–Cl81": 3.15, "Ge46–H82": 1.68, "Cl81–H82": 2.63, "Ge54–Ge46": 3.22}, "other_bonds_since_the_reactants": "Si49–Cl81 and Ge54–H82 formed"}, {"state": "saddle 2", "is": "a saddle", "energy_eV": 1.26, "lengths_Å": {"Ge54–Cl81": 2.58, "Ge46–H82": 1.64, "Cl81–H82": 2.58, "Ge54–Ge46": 3.24}, "angles_deg": {"H82–Cl81–Ge54": 39, "Ge46–Ge54–Cl81": 69, "Cl81–H82–Ge46": 103, "Ge54–Ge46–H82": 15}, "stiff_vibrations_per_cm": [1687], "bonded_neighbours_Å": {"Ge46": "H82 1.64, Si53 2.36, Ge38 2.41, Ge33 2.43", "Ge54": "H82 1.72, Cl78 2.15, Cl81 2.58, Si43 2.40, Si55 2.51", "Cl81": "Ge54 2.58", "H82": "Ge46 1.64, Ge54 1.72"}, "hirshfeld_charges_e": {"Ge46": 0.07, "Ge54": 0.21, "Cl81": -0.2, "H82": -0.08}, "gap_eV": {"r²SCAN+rVV10": 1.22, "HSE06-D3(BJ)": 1.64}, "dipole_e_Å": -0.95}, {"state": "the path's end", "is": "a minimum", "energy_eV": 0.55, "lengths_Å": {"Ge54–Cl81": 2.17, "Ge46–H82": 1.54, "Cl81–H82": 2.68, "Ge54–Ge46": 3.56}, "stiff_vibrations_per_cm": [2033], "bonded_neighbours_Å": {"Ge46": "H82 1.54, Si53 2.38, Ge33 2.41, Ge38 2.42", "Ge54": "Cl81 2.17, Cl78 2.18, Si55 2.47, Si43 2.50", "Cl81": "Ge54 2.17", "H82": "Ge46 1.54"}, "hirshfeld_charges_e": {"Ge46": 0.03, "Ge54": 0.2, "Cl81": -0.11, "H82": -0.08}, "gap_eV": {"r²SCAN+rVV10": 1.55, "HSE06-D3(BJ)": 1.97}, "dipole_e_Å": -0.94}]}, "structures": {"about": "Positions in Å of the reacting groups and the atoms that hold them, with the vacuum along +z. The minima and saddles are r²SCAN+rVV10's. The slab is periodic in its plane, so two bonded atoms may be printed a cell apart.", "the path's start": "Ge33 2.73 5.49 12.67; Ge38 0.01 8.29 12.40; Si43 4.09 9.75 13.85; Ge46 1.31 6.97 14.05; Si49 6.14 5.07 15.15; Si53 -0.61 6.06 15.14; Ge54 2.21 8.97 15.15; Si55 0.42 10.66 15.05; Cl78 2.68 8.89 17.25; Cl81 2.90 5.57 16.83; H82 1.64 5.37 17.06", "saddle 1": "Ge33 2.75 5.45 12.61; Ge38 0.00 8.37 12.38; Si43 4.10 9.80 13.86; Ge46 1.23 6.90 13.90; Si49 6.01 5.12 15.27; Si53 -0.56 6.02 15.19; Ge54 2.18 9.18 15.20; Si55 0.31 10.74 15.03; Cl78 2.39 9.01 17.34; Cl81 4.22 6.93 15.61; H82 2.57 7.36 14.94", "saddle 2": "Ge33 2.78 5.44 12.60; Ge38 -0.03 8.35 12.34; Si43 4.14 9.83 13.85; Ge46 1.12 6.77 13.76; Si49 6.07 5.08 15.24; Si53 -0.61 5.95 15.15; Ge54 2.45 9.21 15.43; Si55 0.44 10.68 15.12; Cl78 2.66 9.39 17.56; Cl81 3.95 7.11 15.53; H82 1.55 7.83 14.93", "the path's end": "Ge33 2.72 5.41 12.50; Ge38 -0.01 8.32 12.35; Si43 4.09 9.85 14.04; Ge46 1.28 6.86 13.78; Si49 6.03 5.14 15.10; Si53 -0.48 6.04 15.16; Ge54 2.38 9.56 15.84; Si55 0.34 10.76 15.14; Cl78 2.81 10.92 17.49; Cl81 2.32 7.73 16.99; H82 2.34 7.84 14.32"}, "run_times": ["search for the step's paths with the learned potential PET-MAD and D3(BJ) (82 atoms): 3,546 s on 16 vCPUs (AMD EPYC).", "starts for a second search with the learned potential PET-MAD and D3(BJ) (82 atoms): 209 s on 8 vCPUs (AMD EPYC).", "searches for saddles and their ends with a learned potential, and not DFT (82 atoms): 44 s on one shared H100.", "single points on a second search's paths with the learned potential PET-MAD and D3(BJ) (82 atoms): 35 s on 4 vCPUs (AMD EPYC).", "r²SCAN+rVV10 relaxation in VASP, with the learned potential PET-MAD choosing the steps, 8 runs (80 to 82 atoms): 326 to 776 s each on 32 vCPUs (AMD EPYC, Intel Xeon).", "r²SCAN+rVV10 single point in VASP, after a rough start in RPBE, 14 runs (80 to 82 atoms): 299 to 791 s each on 32 vCPUs (AMD EPYC, Intel Xeon).", "r²SCAN+rVV10 relaxation of a molecule in VASP, with the learned potential PET-MAD choosing the steps (2 atoms): 57 s on 8 vCPUs (AMD EPYC).", "r²SCAN+rVV10 single point of a molecule in VASP, after a rough start in RPBE (2 atoms): 91 s on 8 vCPUs (AMD EPYC).", "r²SCAN+rVV10 search for saddles and their ends in VASP, with the learned potential PET-MAD choosing the steps (82 atoms): 12,257 s on 32 vCPUs (AMD EPYC).", "search for the lowest product with the learned potential PET-MAD and D3(BJ) (82 atoms): 212 s on 16 vCPUs (Intel Xeon).", "first guesses at the step's saddles with the learned potential PET-MAD and D3(BJ) (82 atoms): 313 s on 16 vCPUs (AMD EPYC).", "relaxations with a learned potential, and not DFT (82 atoms): 34 s on one shared H100.", "checks of the proposed structures with the learned potential PET-MAD and D3(BJ) (82 atoms): 24 s on 8 vCPUs (AMD EPYC).", "rev-vdW-DF2 single point of a molecule in VASP, after a rough start in RPBE (2 atoms): 48 s on 8 vCPUs (AMD EPYC).", "RPBE single point of a molecule in VASP, after a rough start in RPBE (2 atoms): 26 s on 8 vCPUs (AMD EPYC).", "HSE06-D3(BJ) single point of a molecule in VASP, after a rough start in RPBE (2 atoms): 37 s on 8 vCPUs (AMD EPYC).", "rev-vdW-DF2 single point in VASP, after a rough start in RPBE, 6 runs (80 to 82 atoms): 344 to 573 s each on 16 vCPUs (AMD EPYC, Intel Xeon).", "RPBE single point in VASP, after a rough start in RPBE, 6 runs (80 to 82 atoms): 193 to 341 s each on 16 vCPUs (AMD EPYC, Intel Xeon).", "HSE06-D3(BJ) single point in VASP, after a rough start in RPBE, 6 runs (80 to 82 atoms): 1,106 to 2,065 s each on 32 vCPUs (AMD EPYC).", "r²SCAN+rVV10 force constants by finite differences in VASP, 6 runs (80 to 82 atoms): 4,702 to 9,862 s each on 32 vCPUs (AMD EPYC, Intel Xeon).", "r²SCAN+rVV10 force constants by finite differences in VASP (2 atoms): 359 s on 8 vCPUs (AMD EPYC).", "r²SCAN+rVV10 search for a saddle and its ends in VASP, with the learned potential PET-MAD choosing the steps, 2 runs (82 atoms): 3,369 to 3,751 s each on 32 vCPUs (AMD EPYC)."]}